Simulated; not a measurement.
{"formula": "SrNiF5", "space_group": "C2/c", "property": "altermagnetism and spin splitting", "method": {"name": "r²SCAN+U (U = 2.4 eV on Ni)", "program": "dft", "known_error": "Its classing of a given order agreed with a second analysis for all 137 antiferromagnets in our tests, and r²SCAN overstated the largest splitting by 40% in the one metal that we set against photoemission (Yang et al., arXiv:2405.12575)."}, "notes": ["These values belong to the calculated collinear order, which may well not be the real one, and another order would have others.", "A mean splitting is over a k-mesh with points where symmetry allows no splitting, which in our tests made it typically 5% too low, and can hide most of a small one.", "The remaining notes are on the crystal's structure and ground state.", "In our tests on five chlorides and bromides, the gap in r²SCAN with a U was up to 1.5 eV too narrow. We have tested no fluoride, whose gap may be several eV too narrow.", "r²SCAN+U can choose the wrong magnetic order, or give one to a crystal that really has none."], "caution": "Some of these results are doubtful; see the notes after them.", "structure": {"cell": {"a": 9.234, "b": 6.414, "c": 7.973, "beta": 115.95}, "sites": [["Sr", "4e", 0, 0.4496, 0.25], ["Ni", "4a", 0, 0, 0], ["F", "4e", 0, 0.0619, 0.25], ["F", "8f", 0.0154, 0.2833, 0.977], ["F", "8f", 0.2134, 0.0221, 0.6105]], "relaxed_in": "r²SCAN+U (U = 2.4 eV on Ni)", "starting_structure": "a calculated one, made by putting other elements into a structure from the Materials Project or the Crystallography Open Database and relaxing it with the learned potential PET-OMat"}, "values": {"is_altermagnet": true, "largest_spin_moment_within_a_sphere_μB": 0.9, "wave_type": "d", "mean_splitting_in_the_top_1_eV_of_filled_states_eV": 0.011, "mean_splitting_in_the_bottom_1_eV_of_empty_states_eV": 0.001, "largest_splitting_in_those_filled_states_eV": 0.09, "is_clearly_below_other_sorts_of_order": false, "best_other_order_less_best_altermagnet_meV_per_magnetic_atom": 0.0}, "ground_state": {"method": "r²SCAN+U", "program": "dft", "energy_above_hull_meV_per_atom": 31, "magnetic_order": "antiferromagnetic"}, "notes_on_the_results": {"notes": ["In the calculated order, spins are opposed in all of the Ni–Ni pairs at 3.99 Å and in all at 5.60 Å. The real crystal's pattern can be another.", "It is an altermagnet, of d-wave type. No translation or inversion takes one spin's atoms to the other's, but a twofold rotation does. So the two spins' bands are split, with a sign that changes across two surfaces through Γ. Of the orders that were searched, the best that isn't an altermagnet lies within 0.5 meV per Ni of it, which is too close to rank. That compares the best order of each sort on the structure and k-points of the search's rougher runs, and so leaves out what each gains by relaxing. The two oppose about the same shares of the near pairs of spins, so a list of orders by those shares may show them as one. An order that alternates from cell to cell is no altermagnet. For each of the 5 distinct ways to double the cell, the one that is most like this order was also run, with no atom moved from this order's own relaxed structure. The lowest of those, which alternates across the (100) planes, lies within 0.5 meV per Ni of it, which is too close to rank. The energy that is given for the best other order counts the lowest of the doubled cells too.", "The splittings leave out spin–orbit coupling, and are between each band and the same band of the other spin at its k-point. The largest splitting found in the top 1 eV of the filled states is 0.090 eV, between −0.85 and −0.76 eV from the valence top, at a point near k = (0.33, 0.41, −0.08). Bands are paired in order of energy, which understates a splitting where they cross. Here k is in the reciprocal axes of the conventional cell.", "The remaining notes are on the crystal's structure and ground state.", "The crystal lies 31 meV per atom above another structure of this formula, one built by analogy with a form of BaMnF₅, in space group P2_12_12_1."]}, "run_times": {"this_property": ["r²SCAN+U single point, 6 runs (spin-polarised): from 16 s (14 atoms, 96 k-points) to 37 s (28 atoms, 48 k-points) on 16 vCPUs (AMD EPYC), summing to 2.5 min."]}}